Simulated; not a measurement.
{"formula": "Cr2MoSiO6", "space_group": "P1", "property": "lattice thermal conductivity", "of": {"temperature_K": 300}, "method": {"name": "the phonons' Boltzmann equation with three-phonon, four-phonon and isotope scattering but none by spins, and wave-like tunnelling between branches, on forces from r²SCAN+U", "program": "Our DFT code, phono3py 4.13 and FourPhonon 1.3, with our own scripts for the force constants", "known_error": "In our test of r²SCAN near 300 K on 44 crystals that are bonded in three dimensions, it lay typically 13% above single crystals' measured values and 50% above polycrystals', and one in ten was off by a factor of 2. None of those was a metal or a magnet, or held hydrogen."}, "notes": ["Cr and Mo are ordered here on sites with like surroundings, over which a real sample may mix them at random. The conductivity is the ordered model's. Scattering by disorder is left out, so the disordered alloy's may be several times lower, above all where it mixes unlike masses.", "The conductivity is a mean over directions, for the perfect lattice as it is at 0 K, whether or not that survives to this temperature.", "The force constants were fitted to the forces in 296 randomly displaced supercells, with Born charges found by perturbation theory in our DFT code with PBEsol+U, on the crystal as relaxed in that, with a U of 2.8 eV on Cr and 4.38 eV on Mo.", "The forces are those of the ferrimagnetic state that was calculated, at 0 K. Heat that the spins carry is left out, and so is their scattering of phonons. That scattering would lower the lattice's part, above all where the spins are disordered. In our test at 300 K, MnF₂, MnO and MnTe, and NiO and Fe₂O₃ with a U, came out at 0.7 to 1.4 times their measured conductivities, but Cr₂O₃ at 3.4 times.", "The strongest bonds set the cubic forces' share, which says little of a loosely held atom.", "The carriers' medians are weighted by the heat that each mode carries, and that of the free path needn't be the product of the other two. These medians follow whichever modes still carry the heat, so more scattering can raise them.", "Branches are counted from the lowest at each wavevector.", "The phonons' mesh has 1,089 wavevectors, and a listed mode's share of the heat is that of all its equivalent wavevectors together. The modes nearest Γ also stand for the longer waves that the mesh misses, so their shares, and those of the lowest frequencies, depend on the mesh.", "Tunnelling between branches is in the conductivity, and is left out of the shares of the heat and of the medians.", "An element's sites are numbered in the order in which the structure lists them.", "The heat capacity and the diffusivity too are the vibrations' alone.", "Wavevectors q are in the reciprocal axes of the conventional cell.", "The remaining notes are on the crystal's structure and ground state.", "In r²SCAN+U, our DFT code puts Mo₂O₃, of which our lists have no measured sample, 0.2 eV per Mo below a mixture of Mo and MoO₂, with the metal at its fitted energy. VASP, whose U acts on other orbitals, puts it 0.1 eV above. So the energy of a reaction in which trivalent Mo changes its valence is unsure by a few tenths of an eV per Mo, which can bear on the energy above the hull.", "The gap in r²SCAN+U may be too narrow, but a U on Mo or W can also open a gap in a crystal that is really a metal.", "r²SCAN+U can choose the wrong magnetic order, or give one to a crystal that really has none."], "caution": "The crystal's structure or ground state is in some doubt; see the notes after the results.", "structure": {"cell": {"a": 4.957, "b": 4.966, "c": 5.391, "alpha": 64.11, "beta": 89.34, "gamma": 60.05}, "sites": [["Cr", "1a", 0, 0, 0], ["Cr", "1a", 0.492, 0.0294, 0.4666], ["Mo", "1a", 0.304, 0.4153, 0.8899], ["Si", "1a", 0.8036, 0.4056, 0.405], ["O", "1a", 0.0672, 0.2371, 0.2099], ["O", "1a", 0.1672, 0.2411, 0.6547], ["O", "1a", 0.4711, 0.4822, 0.2122], ["O", "1a", 0.5798, 0.5532, 0.6322], ["O", "1a", 0.7133, 0.853, 0.2055], ["O", "1a", 0.8853, 0.9466, 0.6627]], "relaxed_in": "r²SCAN+U (U = 1 eV on Cr and 2.7 eV on Mo)", "starting_structure": "a calculated one from the Alexandria database"}, "values": {"conductivity_W_per_m_K": 11, "conductivity_by_axis_W_per_m_K": {"a": 11, "b": 11, "c": 12}, "principal_conductivities_W_per_m_K": [10, 11, 12], "isotopically_pure_conductivity_W_per_m_K": 11, "conductivity_in_100_nm_grains_W_per_m_K": 6.7, "conductivity_by_axis_within_one_100_nm_grain_W_per_m_K": {"a": 6.3, "b": 6.7, "c": 7.3}, "frequency_below_which_heat_is_carried_in_100_nm_grains_cm-1": {"50%": 113, "90%": 236}, "percent_of_heat_by_the_lowest_three_branches_in_100_nm_grains": 83, "lattice_thermal_diffusivity_mm2_per_s": 3.8, "isochoric_heat_capacity_MJ_per_m3_K": 2.94, "heat_carriers": {"median_free_path_nm": 54, "median_speed_km_per_s": 4.3, "median_lifetime_ps": 10, "percent_of_heat_capacity_that_carries_half_the_heat": 0.66}, "frequency_below_which_heat_is_carried_cm-1": {"50%": 88, "90%": 182}, "percent_of_heat_by_frequency_cm-1": {"0 to 50": 17, "50 to 75": 26, "75 to 100": 16, "100 to 125": 15, "125 to 150": 11, "150 to 175": 5, "175 to 200": 2, "200 to 225": 2, "225 to 250": 2, "over 250": 5}, "percent_of_heat_by_branch": {"1": 24, "2": 32, "3": 33, "4": 1, "5": 1, "6": 1, "7 to 30": 7}, "modes_that_carry_the_most_heat": [{"branch": 3, "at": "q = (1/11, 0, 0)", "equivalent_wavevectors": 2, "frequency_cm-1": 57, "speed_km_per_s": 7.7, "lifetime_ps": 53, "percent_of_heat": 3.9}, {"branch": 3, "at": "q = (1/11, 1/11, 0)", "equivalent_wavevectors": 2, "frequency_cm-1": 61, "speed_km_per_s": 8.2, "lifetime_ps": 44, "percent_of_heat": 3.6}, {"branch": 3, "at": "q = (0, 0, 1/9)", "equivalent_wavevectors": 2, "frequency_cm-1": 63, "speed_km_per_s": 7.8, "lifetime_ps": 42, "percent_of_heat": 3.3}, {"branch": 2, "at": "q = (1/11, 1/11, 1/9)", "equivalent_wavevectors": 2, "frequency_cm-1": 39, "speed_km_per_s": 4.2, "lifetime_ps": 130, "percent_of_heat": 2.7}, {"branch": 3, "at": "q = (0, 1/11, 1/9)", "equivalent_wavevectors": 2, "frequency_cm-1": 64, "speed_km_per_s": 7.9, "lifetime_ps": 30, "percent_of_heat": 2.5}, {"branch": 2, "at": "q = (0, 1/11, 0)", "equivalent_wavevectors": 2, "frequency_cm-1": 35, "speed_km_per_s": 4.6, "lifetime_ps": 86, "percent_of_heat": 2.2}, {"branch": 2, "at": "q = (1/11, 0, −1/9)", "equivalent_wavevectors": 2, "frequency_cm-1": 40, "speed_km_per_s": 4.3, "lifetime_ps": 80, "percent_of_heat": 1.7}, {"branch": 3, "at": "q = (0, 1/11, 0)", "equivalent_wavevectors": 2, "frequency_cm-1": 64, "speed_km_per_s": 7.7, "lifetime_ps": 20, "percent_of_heat": 1.5}], "heat_capacity_weighted_anharmonic_linewidth_percent_of_frequency": 1.4, "cubic_forces_at_classical_thermal_displacements_percent_of_harmonic": 13, "four_phonon_percent_of_heat_carrying_phonons_scattering": 3, "tunnelling_percent_of_conductivity": 2}, "ground_state": {"method": "r²SCAN+U", "program": "our DFT code", "energy_above_hull_meV_per_atom": 175, "magnetic_order": "ferrimagnetic"}, "notes_on_the_results": {"notes": ["The direction of the lowest principal value lies 20° from the normal to a and c.", "The conductivity would be 3% higher without four-phonon scattering, and 1% lower in the relaxation-time approximation.", "Our own correction for the longest sound waves, which phono3py's mesh samples poorly, gives 15% of the conductivity.", "The grains' walls are taken to scatter every phonon. The conductivity in grains includes 0.28 W/(m K) of tunnelling, which was calculated again with the walls' scattering added to the modes' widths. The values by axis within one grain include tunnelling.", "By the fitted force constants, the lowest optical mode at Γ is 199 cm⁻¹, with 65% of its kinetic energy on Cr (64% on Cr1) and 29% on Mo; and the lowest mode of the waves that double the cell, at q = (1/2, 0, 0), is 124 cm⁻¹, moving the atoms mostly along c, with 36% of its kinetic energy on Mo, 32% on Cr (27% on Cr2) and 31% on O. A mode can be low because its atoms are heavy, so these shares needn't show which atom is held most loosely.", "A separate calculation of its harmonic spectrum, by frozen waves, found no imaginary mode at its own wavevectors.", "The remaining notes are on the crystal's structure and ground state.", "The lowest calculated mixture of competing phases rests on the fitted energy of Mo, with which that metal's compounds are usually off by 0.1 eV for each of its atoms, and seldom by over 0.3. Alloys and other metal-rich compounds of Mo are left out in r²SCAN+U, and one of them might lower the mixture."]}, "run_times": {"this_property": ["Drawing of randomly displaced supercells: 4 s on 4 vCPUs (AMD EPYC).", "Our DFT code, r²SCAN+U single point, 300 runs (spin-polarised): from 7 s (30 atoms, 18 k-points) to 77 s (40 atoms, 24 k-points) on 16 vCPUs, summing to 1.7 h.", "Our DFT code, PBEsol+U single point, 4 runs (10 atoms, spin-polarised): from 11 s (60 k-points, light settings) to 18 s (80 k-points) on 4 vCPUs (Intel Xeon), summing to 57 s.", "Our DFT code, PBEsol+U single point (10 atoms, 480 k-points, spin-polarised): 25 s on 16 vCPUs (Intel Xeon).", "Our DFT code, PBEsol+U search for the lowest filling of the orbitals, 2 runs (10 atoms, 3×3×3 k-mesh, spin-polarised, light settings): 9 to 20 s each on 4 vCPUs (Intel Xeon).", "Our DFT code, PBEsol+U relaxation, 2 runs (10 atoms, spin-polarised): 12 s (448 k-points, 2 steps) and 30 s (210 k-points, 10 steps) on 16 vCPUs.", "Our DFT code, PBEsol+U single point with band energies, 3 runs (10 atoms, 448 k-points, spin-polarised): from 18 s (bands at 30 k-points) to 21 s (bands at 657 k-points) on 16 vCPUs, summing to 59 s.", "Our DFT code, PBEsol+U DFPT permittivity and Born charges with their ground state (10 atoms, 294 k-points, further k-points of its own for the field's response, spin-polarised): 65 s on 16 vCPUs (Intel Xeon).", "phono3py and FourPhonon, phonon Boltzmann transport with three-phonon scattering and randomly sampled four-phonon processes, after a fit of force constants to given forces (10 atoms, 1,089 three-phonon q-points): 23 min on 16 vCPUs (AMD EPYC).", "Together these used 34 vCPU-hours."]}}